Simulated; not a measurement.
{"formula": "Ca3Pa2PuN6", "space_group": "C2/m", "property": "relaxed structure and formation energy", "method": {"name": "r²SCAN", "program": "dft", "known_error": "On compounds of Pa to Cm in our tests, with or without rVV10, it missed over 50 measured formation enthalpies by 0.07 to 0.08 eV per atom and 147 volumes by 2.2% on average."}, "notes": ["A learned potential took the relaxation's first steps, and DFT finished it. No distortion of lower symmetry was looked for, except any that an order of spins or orbitals brings, so the crystal may be unstable against one.", "The values with spin–orbit coupling rest on a further run, with no atom moved and the spins started along c. All the others leave it out. With Pa to Cm we haven't tested the coupling's effect on the formation energy against measurement, and it can differ much between functionals and between programs.", "The hull is built from a list of measured and predicted phases of these elements, in the same method. Most of those were relaxed by a learned potential and then loosely by DFT, which in a few left the potential's cell as it was.", "In our tests the cohesive energies of Th to Cm missed by up to 1 eV per atom.", "The density takes Pu's mass number as 244.", "The states at the Fermi level are averaged over about 0.1 eV.", "A label such as Ca1 counts that element's sites, in the structure's order.", "Our list of phases has no other structure of this formula, so none was compared.", "Few compounds of Pa have been made, so a missing competing phase is likelier than usual.", "A partly filled 5f shell has several states in r²SCAN, and a calculation can end in one that is up to 0.1 eV per atom above the lowest, with another gap and another ranking of the magnetic orders. In our tests, r²SCAN's volumes for metals with moments on plutonium ran from 6% too small to 10% too large.", "The moments on plutonium are the spins alone, without the orbital moment, which opposes the spin and is usually as large or larger. The real moments on plutonium, and their order, may be quite different, and in many such metals they vanish. With five 5f electrons plutonium's real moment is about 1 μB at most, and with six it is zero, so a larger spin here doesn't mean a larger real moment.", "Protactinium and plutonium have no stable isotopes, so this crystal is radioactive.", "DFT can miss strong correlation in the 5f bands of protactinium and plutonium, so the real states at the Fermi level may be quite different.", "r²SCAN can give a metal moments that are too large, or that the real one lacks, and can choose the wrong order."], "caution": "Some of these results are doubtful; see the notes after them.", "values": {"formation_energy_eV_per_atom": -1.625, "energy_above_hull_meV_per_atom": 56, "cohesive_energy_eV_per_atom": 5.87, "band_gap_eV": 0.0, "states_at_fermi_level_per_eV_per_atom": 0.41, "unenhanced_sommerfeld_coefficient_mJ_per_K2_per_mol_of_atoms": 0.97, "density_g_per_cm3": 8.14, "volume_Å3_per_atom": 15.48, "magnetic_order": "antiferromagnetic", "kind_of_order_is_decided_in_this_method": false, "net_moment_μB_per_formula_unit": 0.0, "formation_energy_with_spin_orbit_eV_per_atom": -1.641, "band_gap_with_spin_orbit_eV": 0.0, "states_at_fermi_level_with_spin_orbit_per_eV_per_atom": 0.47, "dimensions_of_bonding": 3, "is_polar": false, "nearest_neighbours_Å": {"Pa–N": 2.26, "Pu–N": 2.48, "Ca–N": 2.51}, "neighbours": {"Ca1": "6 N (4 at 2.53 and 2 at 2.63 Å) [CaN₆ octahedron, angles 83 to 97°]", "Ca2": "6 N at 2.51 to 2.65 Å [CaN₆ octahedron, angles 84 to 95°]", "Pa": "6 N at 2.26 to 2.40 Å, 6 Ca at 3.49 to 3.55 Å, 2 Pu at 3.50 Å and 4 Pa (2 at 3.55 and 2 at 3.61 Å) [PaN₆ octahedron, angles 82 to 98°]", "Pu": "6 N at 2.48 Å, 6 Ca (4 at 3.49 and 2 at 3.52 Å), 4 Pa at 3.50 Å and 2 Pu at 3.55 Å [PuN₆ octahedron, angles 82 to 98°]", "N1": "2 Pa at 2.36 Å, 1 Pu at 2.48 Å and 3 Ca (1 at 2.51 and 2 at 2.63 Å)", "N2": "3 Pa (1 at 2.38 and 2 at 2.40 Å) and 3 Ca (1 at 2.63 and 2 at 2.64 Å)", "N3": "1 Pa at 2.26 Å, 2 Pu at 2.48 Å and 3 Ca (2 at 2.53 and 1 at 2.65 Å)"}, "shortest_distances_of_other_pairs_Å": {"Ca–Ca": 3.53}, "lowest_mixture_of_other_formulas": [{"formula": "Ca2PaN3", "space_group": "Fddd", "share_of_atoms": 0.75, "formation_energy_eV_per_atom": -1.677, "structure_is_by_analogy": true}, {"formula": "PaPu3N4", "space_group": "P2/c", "share_of_atoms": 0.167, "formation_energy_eV_per_atom": -1.671, "structure_is_from": "Alexandria"}, {"formula": "PaPuN2", "space_group": "R-3m", "share_of_atoms": 0.083, "formation_energy_eV_per_atom": -1.732, "structure_is_by_analogy": true}], "energy_above_that_mixture_meV_per_atom": 56}, "structure": {"cell": {"a": 15.238, "b": 3.549, "c": 7.041, "beta": 102.59}, "sites": [["Ca", "2a", 0, 0, 0], ["Ca", "4i", 0.3346, 0, 0.6662], ["Pa", "4i", 0.3354, 0, 0.1715], ["Pu", "2c", 0, 0, 0.5], ["N", "4i", 0.1659, 0, 0.609], ["N", "4i", 0.1764, 0, 0.0624], ["N", "4i", 0.4871, 0, 0.2486]], "relaxed_in": "r²SCAN", "before_relaxation": {"source": "a calculated one from the Alexandria database", "space_group": "C2/m", "cell": {"a": 15.328, "b": 3.557, "c": 7.024, "beta": 102.64}, "sites": [["Ca", "2a", 0, 0, 0], ["Ca", "4i", 0.3351, 0, 0.6658], ["Pa", "4i", 0.3354, 0, 0.1721], ["Pu", "2c", 0, 0, 0.5], ["N", "4i", 0.1655, 0, 0.6104], ["N", "4i", 0.1762, 0, 0.0598], ["N", "4i", 0.489, 0, 0.2583]]}}, "notes_on_the_results": {"notes": ["Through its 6 N, Ca1 shares edges with 6 Ca, 4 Pa and 2 Pu, and corners with 2 Pa and 4 Pu. Through its 6 N, Ca2 shares edges with 6 Ca, 4 Pa and 2 Pu, and corners with 5 Pa and 1 Pu. Through its 6 N, Pa shares edges with 6 Ca, 4 Pa and 2 Pu, and corners with 6 Ca. Through its 6 N, Pu shares edges with 6 Ca, 4 Pa and 2 Pu, and corners with 6 Ca.", "The formation energy is relative to fcc Ca, tetragonal Pa, distorted δ-Pu (not its usual form, antiferromagnetic in r²SCAN, unlike the real metal) and N₂ molecules.", "The magnetic order is undecided, since the lowest states are too close to rank with confidence."]}, "run_times": {"relaxation_and_ground_state": ["The learned potential PET-OMat, first guess at the structure, which DFT may not use (12 atoms): 12 s on 4 vCPUs (AMD EPYC).", "r²SCAN single point (12 atoms, 60 k-points, spin-polarised): 4.5 min on 4 vCPUs (Intel Xeon).", "r²SCAN single point, 13 runs (spin-polarised): from 25 s (12 atoms, 288 k-points, light settings) to 4.2 min (48 atoms, 72 k-points, light settings) on 16 vCPUs, summing to 23 min.", "r²SCAN relaxation (12 atoms, 240 k-points, spin-polarised, 8 steps): 4.2 min on 16 vCPUs (Intel Xeon).", "r²SCAN single point with band energies (24 atoms, 320 k-points, bands at 180 k-points, spin-polarised): 1.8 min on 16 vCPUs (AMD EPYC).", "r²SCAN single point with density of states (24 atoms, 54 k-points, 432-point k-mesh for the density of states, spin-polarised): 56 s on 16 vCPUs (Intel Xeon).", "r²SCAN+SOC single point with density of states (24 atoms, 54 k-points, 432-point k-mesh for the density of states): 26 min on 16 vCPUs (Intel Xeon).", "Together these used 15 vCPU-hours."]}}